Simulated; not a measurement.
{"formula": "CsHgSbCl6", "space_group": "P312", "property": "effective masses", "method": {"name": "r²SCAN+rVV10 without spin–orbit coupling or phonons, as the bare bands' conductivity masses, averaged over each edge's carriers at 300 K", "program": "The DFT code and BoltzTraP2 26.3.1", "known_error": "We have no test on bands as narrow as its holes', whose masses depend strongly on the functional, and whose real carriers often hop as small polarons, while in our tests the electrons' masses of 12 semiconductors were 8% off HSE06's."}, "notes": ["A carrier's mass is the harmonic mean over directions.", "The distance to the next band is the least at one k-point, among the states within 0.1 eV of the edge.", "Coordinates of k are in the reciprocal axes of the conventional cell.", "The remaining notes are on the crystal's structure and ground state.", "The gap of a halide in r²SCAN+rVV10 is typically 25 to 35% too narrow, by our tests."], "structure": {"cell": {"a": 6.931, "c": 7.56}, "sites": [["Cs", "1a", 0, 0, 0], ["Hg", "1d", "1/3", "2/3", 0.5], ["Sb", "1f", "2/3", "1/3", 0.5], ["Cl", "6l", 0.3765, 0.0013, 0.2951]], "relaxed_in": "r²SCAN+rVV10", "starting_structure": "a calculated one from the Alexandria database"}, "values": {"electron_mass_mₑ": 1.4, "electron_masses_by_direction_mₑ": {"in the ab plane": 1.4, "along c": 1.5}, "electron_density_of_states_mass_mₑ": 1.3, "effective_density_of_conduction_states_at_300_K_per_cm3": 3.6e+19, "conduction_bottom_at": "Γ", "distance_to_the_next_conduction_band_eV": 1.08, "hole_mass_mₑ": 27, "hole_masses_by_direction_mₑ": {"in the ab plane": 36, "along c": 18}, "hole_density_of_states_mass_mₑ": 25, "effective_density_of_valence_states_at_300_K_per_cm3": 3.2e+21, "valence_top_at": "near k = (0.33, 0.33, 0.33)", "distance_to_the_next_valence_band_eV": 0.71}, "ground_state": {"method": "r²SCAN+rVV10", "program": "dft", "energy_above_hull_meV_per_atom": 76, "magnetic_order": "none"}, "run_times": {"this_property": ["r²SCAN+rVV10 single point with band energies, 3 runs (9 atoms, 48 k-points): from 10 s (bands at 1 k-point) to 18 s (bands at 33 k-points) on 4 vCPUs (Intel Xeon), summing to 44 s.", "r²SCAN+rVV10 single point with band energies, 3 runs (9 atoms, 48 k-points): from 16 s (bands at 116 k-points) to 26 s (bands at 320 k-points) on 16 vCPUs, summing to 62 s.", "BoltzTraP2, band interpolation and Boltzmann transport (9 atoms, 2 bands, 131 irreducible k-points): 4 s on 4 vCPUs (Intel Xeon).", "Together these used 20 vCPU-minutes."]}}